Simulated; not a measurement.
{"formula": "GaUI6", "space_group": "C2/m", "property": "Bader charges", "method": {"name": "r²SCAN+rVV10, with Bader's analysis of the density", "program": "our DFT code", "known_error": "In our tests on over 100 crystals, our DFT code's and VASP's mean charges of an element differed by 0.01 e in the median, and by about 0.3 e at most, in perchlorates, where our DFT code's match a calculation with all the electrons."}, "notes": ["A Bader charge is not an oxidation state: in a salt it's usually smaller, and in an alloy it also counts how the atoms share the space.", "Our own script averages the atoms' charges, and gives any maximum of the density on a bond between two like atoms of a non-metal or metalloid to those atoms.", "The values leave out spin–orbit coupling.", "The remaining notes are on the crystal's structure and ground state.", "A partly filled 5f shell has several states in r²SCAN, and a calculation can end in one that is up to 0.1 eV per atom above the lowest, with another gap and another ranking of the magnetic orders.", "The ground state's moments on uranium are the spins alone, without the orbital moments that spin–orbit coupling brings. The real moments on uranium, and their order, may be quite different, or they may vanish.", "r²SCAN puts the filled 5f levels of uranium too high and the empty ones too low, so the real gap may be much wider than r²SCAN's, as it was by 1.5 to 2 eV in our tests of three dioxides.", "r²SCAN+rVV10 can choose the wrong magnetic order, or give one to a crystal that really has none."], "values": {"mean_charges_e": {"Ga": 0.7, "U": 1.94, "I": -0.44}, "mean_basin_volumes_Å3": {"Ga": 18.9, "U": 21.3, "I": 47.7}}, "structure": {"cell": {"a": 7.44, "b": 12.468, "c": 7.414, "beta": 107.44}, "sites": [["Ga", "2a", 0, 0, 0], ["U", "2d", 0, 0.5, 0.5], ["I", "4i", 0.2507, 0, 0.7417], ["I", "8j", 0.2449, 0.3381, 0.7513]], "relaxed_in": "r²SCAN+rVV10", "starting_structure": "a calculated one from the Alexandria database"}, "ground_state": {"method": "r²SCAN+rVV10", "program": "our DFT code", "energy_above_hull_meV_per_atom": 132, "magnetic_order": "antiferromagnetic"}, "run_times": {"this_property": ["Our DFT code, r²SCAN+rVV10 single point with Bader charges (16 atoms, 90 k-points, spin-polarised): 3.0 min on 16 vCPUs (Intel Xeon)."]}}